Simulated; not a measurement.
{"formula": "BeCr2S4", "space_group": "Fd-3m", "property": "refractive index and optical absorption", "method": {"name": "r²SCAN by independent particles, moved to HSE06's gap, without excitons, local fields, phonons or spin–orbit coupling", "program": "dft", "known_error": "We have no test on magnets, and in our tests on 54 other crystals with direct gaps over 1.2 eV, it missed the refractive index measured below the gap by 3% on average."}, "notes": ["In a magnet one shift for all transitions is crude, and those within an ion's own shell, which colour many such crystals, are missing. Its magnetic order, with its orbitals, has less symmetry than the given structure, and so adds to any difference between polarisations. Domains, or warmth, would average that part out.", "HSE06 can open a false gap in a magnetic chalcogenide, pnictide or intermetallic compound of V, Cr, Fe, Co or Ni that is really a metal, or make a real gap far too wide: in one of our tests three times the measured one.", "The onsets share the error of HSE06's gap. In our tests on 44 magnetic insulators of 3d metals, HSE06 missed the measured gap, mostly an edge of absorption, by 0.7 eV on average, and was usually too wide.", "The remaining notes are on the crystal's structure and ground state.", "r²SCAN can choose the wrong magnetic order, or give one to a crystal that really has none."], "caution": "Some of these results are doubtful; see the notes after them.", "structure": {"origin_choice": 2, "cell": {"a": 9.683}, "sites": [["Be", "8a", 0.125, 0.125, 0.125], ["Cr", "16d", 0.5, 0.5, 0.5], ["S", "32e", 0.2526, 0.2526, 0.2526]], "relaxed_in": "r²SCAN", "starting_structure": "a guess, made by putting other elements into another crystal's structure, and relaxing or resizing it with learned potentials"}, "values": {"refractive_index_at_long_wavelengths": 2.83, "electronic_permittivity": 7.98, "refractive_index_at_589_nm": 3.14, "abbe_number": null, "onset_of_direct_absorption_at_1_per_μm_eV": 2.44, "onset_above_band_gap_eV": 0.27, "onset_of_direct_absorption_at_10_per_μm_eV": 2.82, "direct_absorption_at_589_nm_per_μm": 0, "efficiency_of_an_ideal_solar_cell_0.5_μm_thick_by_direct_absorption_percent": 12.0}, "ground_state": {"method": "r²SCAN", "program": "dft", "energy_above_hull_meV_per_atom": 0, "magnetic_order": "antiferromagnetic"}, "notes_on_the_results": {"notes": ["Every transition is moved up by 0.74 eV, which makes the least direct gap 2.30 eV, as in HSE06. The band gap in HSE06 is 2.17 eV, and without phonons nothing is absorbed between the two.", "The transition across r²SCAN's least direct gap is forbidden or nearly so: its Kane energy 2|p|²/m is under 0.01 eV. The first transition at that point whose mean Kane energy is 1 eV or more lies 1.37 eV higher.", "The polarisations' onsets lie close together: their spread, from where one reaches 1 per μm to where all do, is 0.05 eV.", "Up to 9 eV, the mean ε₂, smoothed by 0.1 eV, has peaks of 8.0 at 3.2 eV, 11 at 4.3 eV and 9.5 at 5.9 eV.", "The mean index rises by 0.4191 from 656 to 486 nm, for an Abbe number of 5.1, which doesn't count, since the crystal absorbs at or near those wavelengths.", "Sunlight (AM1.5G) offers 11.2 mA/cm² above the band gap of 2.17 eV, of which a film 500 nm thick on a mirror, with no reflection at its front, absorbs 7.0 by direct transitions. With only the radiative loss of a perfect absorber with that gap, a film's efficiency would be 12.0%.", "The order of its spins splits polarisations that the given structure makes alike, so the spread of the onsets is unsure, and the birefringence may owe something to that order.", "The remaining notes are on the crystal's structure and ground state.", "In its magnetic order, a distortion shifts atoms by up to 0.01 Å, which is averaged out in the structure that is given.", "Without a U, the gap in r²SCAN of a compound with moments on an open d shell can be several times too narrow."]}, "run_times": {"this_property": ["HSE06 single point with band energies (28 atoms, 3×3×3 k-mesh, bands at 5 k-points, spin-polarised): 62 s on 16 vCPUs (Intel Xeon).", "r²SCAN single point with independent-particle optics (28 atoms, 108 k-points, 241 bands, k·p interpolation between the k-points, spin-polarised): 2.5 min on 16 vCPUs (Intel Xeon).", "r²SCAN single point with independent-particle optics (28 atoms, 108 k-points, 1 k-point for the optics, 82 empty bands, spin-polarised): 43 s on 16 vCPUs (Intel Xeon).", "Together these used 68 vCPU-minutes."]}}